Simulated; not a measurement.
{"formula": "Sr2MnAlS5", "space_group": "P1", "property": "effective masses", "method": {"name": "r²SCAN without spin–orbit coupling or phonons, as the bare bands' conductivity masses, averaged over each edge's carriers at 300 K", "program": "The DFT code and BoltzTraP2 26.3.1", "known_error": "We have no test on magnets or on bands as narrow as its holes', whose masses depend strongly on the functional, and whose real carriers often hop as small polarons."}, "notes": ["A carrier's mass is the harmonic mean over directions.", "The distance to the next band is the least at one k-point, among the states within 0.1 eV of the edge.", "The moments are held in their order, which a real crystal may have lost at 300 K. Another order, even of nearly the same energy, can halve or double a heavy mass.", "Values are capped at 50 mₑ. A heavier mass is only rough, and the interpolation's noise can make it far too light.", "The remaining notes are on the crystal's structure and ground state.", "r²SCAN can choose the wrong magnetic order, or give one to a crystal that really has none."], "caution": "Some of these results are doubtful; see the notes after them.", "structure": {"cell": {"a": 7.757, "b": 8.669, "c": 12.789, "alpha": 86.47, "beta": 74.04, "gamma": 77.08}, "sites": [["Sr", "1a", 0, 0, 0], ["Sr", "1a", 0.0532, 0.4961, 0.135], ["Sr", "1a", 0.1859, 0.9649, 0.6352], ["Sr", "1a", 0.3848, 0.4614, 0.4999], ["Sr", "1a", 0.5001, 0.9999, 0.9999], ["Sr", "1a", 0.5531, 0.4966, 0.1352], ["Sr", "1a", 0.6862, 0.9648, 0.6351], ["Sr", "1a", 0.8846, 0.4612, 0.5001], ["Mn", "1a", 0.2762, 0.312, 0.7851], ["Mn", "1a", 0.3168, 0.1492, 0.2851], ["Mn", "1a", 0.7751, 0.312, 0.7868], ["Mn", "1a", 0.816, 0.1492, 0.2867], ["Al", "1a", 0.0778, 0.863, 0.3819], ["Al", "1a", 0.3937, 0.5981, 0.8819], ["Al", "1a", 0.5773, 0.8632, 0.3819], ["Al", "1a", 0.8941, 0.5981, 0.8819], ["S", "1a", 0.0488, 0.7276, 0.5341], ["S", "1a", 0.1019, 0.312, 0.6607], ["S", "1a", 0.1427, 0.1491, 0.1607], ["S", "1a", 0.1882, 0.6154, 0.7791], ["S", "1a", 0.2332, 0.423, 0.3115], ["S", "1a", 0.2973, 0.7334, 0.0341], ["S", "1a", 0.3295, 0.0382, 0.8115], ["S", "1a", 0.3806, 0.8456, 0.2791], ["S", "1a", 0.3962, 0.348, 0.937], ["S", "1a", 0.4546, 0.1133, 0.437], ["S", "1a", 0.5488, 0.7279, 0.5341], ["S", "1a", 0.6022, 0.3115, 0.6599], ["S", "1a", 0.6427, 0.1496, 0.1599], ["S", "1a", 0.6882, 0.6148, 0.7794], ["S", "1a", 0.7333, 0.423, 0.3117], ["S", "1a", 0.7975, 0.7335, 0.0341], ["S", "1a", 0.8294, 0.0381, 0.8117], ["S", "1a", 0.8801, 0.8466, 0.2794], ["S", "1a", 0.8966, 0.3483, 0.9376], ["S", "1a", 0.9556, 0.1129, 0.4375]], "relaxed_in": "r²SCAN", "starting_structure": "a calculated one from the Alexandria database"}, "values": {"electron_mass_mₑ": 2.7, "electron_masses_by_direction_mₑ": {"at 6° from b": 1.0, "at 9° from c": 7.0, "normal to the bc plane": "over 50"}, "electron_density_of_states_mass_mₑ": 3.2, "effective_density_of_conduction_states_at_300_K_per_cm3": 1.4e+20, "distance_to_the_next_conduction_band_of_its_spin_eV": 0.0, "hole_mass_mₑ": 17, "hole_masses_by_direction_mₑ": {"at 19° from [11−1]": 13, "at 8° from [1−1−1]": 16, "at 18° from a": 31}, "hole_density_of_states_mass_mₑ": 8.5, "effective_density_of_valence_states_at_300_K_per_cm3": 6.2e+20, "distance_to_the_next_valence_band_of_its_spin_eV": 0.0}, "ground_state": {"method": "r²SCAN", "program": "dft", "energy_above_hull_meV_per_atom": 52, "magnetic_order": "antiferromagnetic"}, "notes_on_the_results": {"notes": ["Electrons: 1.03 mₑ at 6° from b, 6.98 at 9° from c and 150 normal to the bc plane, with a harmonic mean of 2.67. Their density-of-states mass, with all bands and valleys, is 3.18 mₑ. At the edge's own wavevector, the next band of its spin lies 0.09 eV higher. Among the states within 0.1 eV of the edge, that vertical distance falls to zero.", "HSE06 puts a band edge in another valley, so the masses may differ from these.", "The gap of these bands, 0.66 eV, is well under HSE06's, 1.31, but HSE06 can overstate the gaps of such compounds, so either may be the nearer.", "The magnetic cell is twice as large as the crystal's primitive cell. That folds the bands, so the next band can be the same one, brought from another wavevector.", "The remaining notes are on the crystal's structure and ground state.", "The crystal's structure is within 0.1 Å of space group Cc.", "The crystal's relaxation began in space group Cmc2_1 with 18 atoms in the primitive cell, and didn't keep that symmetry.", "Against the structure on which the magnetic orders were first compared, the lowest one's relaxation strains the crystal by up to 1.9% and shifts atoms by up to 0.30 Å.", "Without a U, the gap in r²SCAN of a compound with moments on an open d shell can be several times too narrow."]}, "run_times": {"this_property": ["r²SCAN single point with band energies, 9 runs (72 atoms, 80 k-points, spin-polarised): from 9.6 min (bands at 23 k-points) to 22 min (bands at 160 k-points) on 16 vCPUs, summing to 2.4 h.", "BoltzTraP2, band interpolation and Boltzmann transport (72 atoms, 22 bands, 248 irreducible k-points): 5 s on 4 vCPUs (AMD EPYC).", "Together these used 39 vCPU-hours."]}}